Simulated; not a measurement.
{"property": "adsorption energy", "adsorbate": "AsMe3", "adsorbate_name": "trimethylarsine", "adsorbate_formula": "C3H9As", "surface": "α-cristobalite SiO₂(101) with 4.9 single silanols per nm²", "series": ["Adsorption of compounds of As on α-cristobalite SiO₂(101) with 4.9 single silanols per nm², changing the ligands", "Adsorption of the compounds MMe3 on α-cristobalite SiO₂(101) with 4.9 single silanols per nm², changing the central atom M", "Adsorption of AsMe3 on the metals, nitrides and oxides that meet in selective deposition, changing the surface"], "definition": "The energy of the slab with one adsorbate, less those of the relaxed clean slab and the free adsorbate, so that a negative one means binding. It has no zero-point, thermal or spin–orbit term.", "method": "Plane-wave PAW DFT, with a dipole correction and Gaussian smearing of 0.01 eV, extrapolated to none. r²SCAN+rVV10 relaxed the slabs at a cutoff of 570 eV with the Γ point. rev-vdW-DF2, RPBE-D3, HSE06-D3 and ωB97M-V are self-consistent single points on those structures, at 510 eV (570 for ωB97M-V). D3 is the dftd3 library's, with zero damping for RPBE and Becke–Johnson damping for HSE06. The free adsorbate is in a box, at Γ, relaxed from a conformer that the learned potential OrbMol chose. The DFT code's cutoffs are the middle of a smooth edge, and its single points have its search for lower electronic states. The slab's runs have no spin, and that with the adsorbate was tested for a magnetic state.", "slab": "The slab was cut from the bulk crystal, with two sheets of tetrahedra. Its lowest layers are held at the bulk's places, and their cut bonds are capped with H. Its top was annealed with the learned potential PET-MAD-S 1.6, and r²SCAN+rVV10 then chose among several forms. Its cell has 64 O, 32 Si and 16 H, and one adsorbate on one side, which is 0.61 per nm².", "search": "The learned potential PET-MAD with D3 and another learned potential proposed poses from 240 starts and 48 further moves. DFT took a few steps in 10 trials, and went on to relax 4. The search was for the whole molecule, and didn't look for its reactions, whose products may lie much lower. Starts were put in contact, so a barrier may lie between the gas and a structure here.", "known_errors": "Against 14 measured energies of small molecules on hydroxylated silica, r²SCAN+rVV10 failed our check. It missed them by 0.51 eV on average (95% of their mean), mostly binding too strongly, and changes between like cases by 0.30 eV (326%). The other methods' errors in the energies were 83% in rev-vdW-DF2, 78% in RPBE-D3, 101% in HSE06-D3 and 93% in ωB97M-V. All but one of those cases set a powder against the best site of a small patch of glass, which has deep hollows and strained Si. They leave out additions across a Si–O bond, by a rule made after the first results. On quartz, the one crystal, r²SCAN+rVV10's error was 5%. None of those adsorbates had As. In 76 adsorptions of molecules on silicon and, less often, its oxide and nitride, mostly weak ones, the mean differences from our values corrected to CCSD(T) were 8% (0.05 eV) for r²SCAN+rVV10, 10% for rev-vdW-DF2, 12% for ωB97M-V, 15% for RPBE-D3 and 17% for HSE06-D3. In 70 random cases, two searches that were at least as thorough as this one differed by over 0.05 eV in five (by up to 1.2 eV, or about 50%), and in a sixth only one of them found a minimum with the molecule whole. So a lower structure is missed in a few per cent or more. In 25 cases, 1.3 to 2 times the area moved the energy by 0.02 eV on average (1%), and 0.19 at most. In 27 cases on nine crystalline faces, a slab half as thick again moved it by 0.01 eV on average (1%) and 0.08 at most, but on rutile TiO₂(110) the thickness moved it by up to 0.3 eV (12%).", "adsorption_energy_eV": {"r²SCAN+rVV10": -0.57, "rev-vdW-DF2": -0.52, "RPBE-D3": -0.52, "HSE06-D3": -0.68, "ωB97M-V": -0.56}, "agreement": "The 5 functionals agree on the sign. They span 0.16 eV, or 28% of r²SCAN+rVV10's value.", "log10_of_the_desorption_rate_per_s": {"about": "Only an estimate, which takes the binding energy for the barrier. Its prefactor of 1e16 per second is assumed, and could be off by two or three powers of ten. Each 0.1 eV of error in the energy is about another, and r²SCAN+rVV10 mostly binds too strongly, so the true rate is probably higher, and may lie outside the range. A reaction may come first.", "150 °C": {"r²SCAN+rVV10": 9, "range_over_the_functionals": [8, 10]}, "300 °C": {"r²SCAN+rVV10": 11, "range_over_the_functionals": [10, 11]}}, "in_r²SCAN+rVV10": {"geometry": {"about": "A bond here is a distance within 0.4 Å of the sum of two covalent radii, or 0.3 Å with H.", "binding": "No atom of it is within bonding distance of the surface, and it has no ordinary hydrogen bond.", "pair_that_comes_nearest_to_a_bond_ang": {"adsorbate As to surface H": 2.33}, "height_of_its_lowest_C_over_the_outermost_O_ang": 1.33, "its_most_changed_bonds_free_and_adsorbed_ang": {"As–C": [[1.969, 1.956], [1.968, 1.956], [1.968, 1.958]]}, "largest_move_in_the_slab_but_for_H_ang": {"O": 0.36}, "shortest_distance_to_its_periodic_images_ang": 8.64}, "parts_of_the_energy_eV": {"straining_the_slab": 0.11, "straining_the_adsorbate": 0.03, "joining_the_two_in_those_shapes": -0.71}, "rVV10's_term_within_the_whole_eV": -0.24, "bader_charges_e": {"net_on_the_adsorbate's_atoms": 0.09}, "dipole_of_the_free_adsorbate_debye": 0.92, "shift_of_the_vacuum_level_on_adsorption_eV": -0.37, "structure": {"about": "In Å, from the slab's nearest atom, with z along the outward normal.", "cell_ang": [[12.857, 0.0, 0.0], [-2.052, 12.692, 0.0], [0.0, 0.0, 29.0]], "adsorbate": ["As -1.57 -0.88 1.48", "C -1.19 -1.15 3.38", "H -2.00 -1.72 3.84", "H -1.09 -0.19 3.87", "H -0.25 -1.70 3.49", "C -3.38 -0.17 1.65", "H -3.34 0.78 2.17", "H -3.80 -0.02 0.66", "H -4.01 -0.87 2.20", "C -1.96 -2.74 1.00", "H -2.27 -2.78 -0.04", "H -2.76 -3.13 1.64", "H -1.06 -3.34 1.13"], "nearest_atoms_of_the_slab": ["H 0.00 0.00 0.00", "O -3.59 -1.06 -1.69", "O -2.48 -4.36 -2.14", "H -4.95 -3.71 -0.29", "O -5.18 -2.77 -0.35", "O -1.51 -5.95 -0.35", "O 0.11 -4.22 -1.68", "Si -1.16 -5.22 -1.77", "Si -4.88 -2.04 -1.78", "O -1.10 -0.90 -2.49", "O 0.58 0.31 -0.74", "O -2.43 1.29 -2.24", "Si -2.56 -0.26 -2.66", "H -3.81 -6.11 -0.37", "O -2.98 3.38 -0.68", "H -1.17 -6.84 -0.22", "O -4.65 -3.16 -2.93", "H -2.07 3.36 -0.37", "O -6.18 -1.16 -2.13", "Si -3.63 -4.36 -3.27"]}}, "orbital_levels_from_the_vacuum_eV": {"about": "A thin slab's edges differ from a thick crystal's, and may be those of either face. An empty level within 1.2 eV of the vacuum is left out.", "r²SCAN+rVV10": {"clean_slab_over_the_whole_zone": {"highest_filled": -8.31, "lowest_empty": -1.59}, "free_adsorbate": {"highest_filled": -5.71}, "with_the_adsorbate_on_the_mesh": {"highest_filled": -6.14, "shares_of_those_on_the_adsorbate": [0.81]}}, "HSE06": {"clean_slab_over_the_whole_zone": {"highest_filled": -9.17, "lowest_empty": -1.4}, "free_adsorbate": {"highest_filled": -6.19}, "with_the_adsorbate_on_the_mesh": {"highest_filled": -6.6, "shares_of_those_on_the_adsorbate": [0.81]}}}, "runs_below": "They are those on the slab with its adsorbate, and any that ran out of memory. The references' had like inputs, and are left out with their warnings. The first steps were stopped after six on purpose, which the DFT code can call a failure.", "run_times": ["relaxations with a learned potential, and not DFT (125 atoms): 32 s on one shared H100.", "search for poses with the learned potential PET-MAD-S 1.6.0 and D3 (125 atoms): 3,279 s on 16 vCPUs (AMD EPYC).", "r²SCAN+rVV10 first steps from several poses in the DFT code, 3 runs (125 atoms): 243 to 565 s each on 8 vCPUs (AMD EPYC).", "r²SCAN+rVV10 relaxation, 4 runs (125 atoms): 50 to 375 s each on 8 vCPUs (AMD EPYC, Intel Xeon).", "r²SCAN+rVV10 single point, 2 runs (125 atoms): 184 to 212 s each on 8 vCPUs (AMD EPYC).", "rev-vdW-DF2 and RPBE single points (125 atoms): 54 s on 8 vCPUs (AMD EPYC).", "HSE06 single point (125 atoms): 13 s on one H200.", "ωB97M-V single point (125 atoms): 29 s on one H200."]}